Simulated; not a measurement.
{"formula": "C34H18O2", "space_group": "C2", "property": "refractive index and optical absorption", "method": {"name": "r²SCAN+rVV10 by independent particles, moved to HSE06's gap, without excitons, local fields, phonons or spin–orbit coupling", "program": "dft", "known_error": "In our tests on three crystals of molecules or rare-gas atoms the refractive index was 6 to 9% too high, partly because their relaxed cells are denser than the measured ones."}, "notes": ["Local fields, which are strong in a molecule or a molecular ion, would lower the index most along its bonds, and can halve the birefringence, though they hardly changed a carbonate's.", "The onsets rest on HSE06's gap, which is too narrow in such crystals, and leave out excitons, which lower a real edge and so take back much of that error, or reverse it. In our two tests, that gap lay 0.3 and 0.4 eV above the measured edge of absorption.", "Coordinates of k are in the reciprocal axes of the conventional cell."], "caution": "The crystal's structure or ground state is in some doubt; see the notes after the results.", "values": {"refractive_index_at_long_wavelengths": 2.02, "electronic_permittivity": 4.06, "refractive_index_at_589_nm": 2.19, "refractive_index_at_589_nm_by_polarisation": {"at 16° from c": 1.86, "along b": 2.33, "at 28° from a": 2.35}, "birefringence_at_long_wavelengths": 0.365, "birefringence_at_589_nm": 0.485, "abbe_number": null, "onset_of_direct_absorption_at_1_per_μm_eV": 2.6, "onset_above_band_gap_eV": 0.15, "onset_of_direct_absorption_at_10_per_μm_eV": 2.68, "direct_absorption_at_589_nm_per_μm": 0, "efficiency_of_an_ideal_solar_cell_0.5_μm_thick_by_direct_absorption_percent": 7.1}, "structure": {"cell": {"a": 13.468, "b": 6.372, "c": 12.624, "beta": 102.21}, "sites": [["C", "4c", 0.0208, 0, 0.1346], ["C", "4c", 0.0533, 0.3143, 0.031], ["C", "4c", 0.0534, 0.838, 0.2058], ["C", "4c", 0.0885, 0.1499, 0.1067], ["C", "4c", 0.1119, 0.0588, 0.6084], ["C", "4c", 0.1201, 0.4694, 0.0156], ["C", "4c", 0.1465, 0.8776, 0.5649], ["C", "4c", 0.1574, 0.8187, 0.2486], ["C", "4c", 0.1695, 0.3944, 0.7219], ["C", "4c", 0.1774, 0.4729, 0.3602], ["C", "4c", 0.1836, 0.1943, 0.6656], ["C", "4c", 0.1943, 0.1388, 0.1572], ["C", "4c", 0.2121, 0.6517, 0.3177], ["C", "4c", 0.2225, 0.465, 0.0711], ["C", "4c", 0.2266, 0.9646, 0.225], ["C", "4c", 0.2402, 0.8015, 0.8613], ["C", "4c", 0.2499, 0.3363, 0.4196], ["H", "4c", 0.0004, 0.7252, 0.2264], ["H", "4c", 0.0593, 0.015, 0.9015], ["H", "4c", 0.0315, 0.092, 0.5987], ["H", "4c", 0.0935, 0.5952, 0.9589], ["H", "4c", 0.0928, 0.7665, 0.5195], ["H", "4c", 0.0969, 0.4368, 0.3464], ["H", "4c", 0.1616, 0.7966, 0.8189], ["H", "4c", 0.2249, 0.1937, 0.4527], ["H", "4c", 0.2282, 0.0934, 0.941], ["O", "4c", 0.0882, 0.477, 0.7242]], "relaxed_in": "r²SCAN+rVV10", "starting_structure": "a measured one from the Crystallography Open Database"}, "ground_state": {"method": "r²SCAN+rVV10", "program": "dft", "energy_above_hull_meV_per_atom": 194, "magnetic_order": "none"}, "notes_on_the_results": {"notes": ["Every transition is moved up by 0.64 eV, which makes the least direct gap 2.60 eV, as in HSE06. The band gap in HSE06 is 2.45 eV, and without phonons nothing is absorbed between the two.", "The transition across r²SCAN+rVV10's least direct gap, at the zone-boundary point k = (0, 0, 0.5), is weak: its Kane energy 2|p|²/m is 0.01 eV, as a mean over polarisations. The first transition at that point whose mean Kane energy is 1 eV or more lies 1.61 eV higher. But absorption is strong just above that gap, so the transition across the least direct gap doesn't describe the edge.", "The polarisations' onsets lie close together: their spread, from where one reaches 1 per μm to where all do, is 0.04 eV.", "Up to 10 eV, the mean ε₂, smoothed by 0.1 eV, has 5 peaks, of which the lowest in energy and the most prominent are 1.8 at 2.7 eV, 4.3 at 3.4 eV, 8.2 at 4.2 eV and 4.3 at 4.9 eV.", "The mean index rises by 0.3007 from 656 to 486 nm, for an Abbe number of 4.0, which doesn't count, since the crystal absorbs at or near those wavelengths.", "Sunlight (AM1.5G) offers 6.8 mA/cm² above the band gap of 2.45 eV, of which a film 500 nm thick on a mirror, with no reflection at its front, absorbs 3.6 by direct transitions. With only the radiative loss of a perfect absorber with that gap, a film's efficiency would be 7.1%.", "The remaining notes are on the crystal's structure and ground state.", "Its volume ends 6% smaller than in the measured structure from which it began. The calculation leaves out thermal and zero-point expansion.", "In our tests on crystals of molecules, so narrow a gap in r²SCAN+rVV10 was typically 25 to 40% narrower than HSE06's, which may itself be too narrow."]}, "run_times": {"this_property": ["HSE06 single point with band energies (54 atoms, 24 k-points, bands at 4 k-points): 30 s on 32 vCPUs (AMD EPYC).", "r²SCAN+rVV10 single point with independent-particle optics (54 atoms, 36 k-points, 212 bands, k·p interpolation between the k-points): 30 s on 16 vCPUs (AMD EPYC).", "r²SCAN+rVV10 single point with independent-particle optics (54 atoms, 36 k-points, 1 k-point for the optics, 70 empty bands): 41 s on 16 vCPUs (Intel Xeon).", "Together these used 35 vCPU-minutes."]}}